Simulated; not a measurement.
{"formula": "MgAl2Se4", "space_group": "I-42m", "property": "spin–orbit splittings at the band edges", "method": {"name": "r²SCAN with spin–orbit coupling", "program": "dft", "known_error": "In our tests on 11 semiconductors with no atom heavier than tellurium, r²SCAN's split-off energies were typically 5% under the measured ones (in Carrier and Wei, arXiv:cond-mat/0403409), while its gaps are usually too narrow, and its spin splittings have had only one test against measurement (Sakano et al., arXiv:1205.3005)."}, "notes": ["The bands, and so the gap, were made self-consistent with spin–orbit coupling, with no atom moved.", "The remaining notes are on the crystal's structure and ground state.", "The gap in r²SCAN+rVV10 is typically 20 to 30% too narrow, by our tests."], "caution": "The crystal's structure or ground state is in some doubt; see the notes after the results.", "values": {"r²SCAN_gap_without_the_coupling_eV": 2.75, "r²SCAN_gap_with_the_coupling_eV": 2.72, "valence_top_at": "Γ", "conduction_bottom_at": "Γ", "valence_spin_splitting_meV": 0, "valence_spin_splitting_coefficient_α_eV_Å": "under 0.05", "conduction_spin_splitting_meV": 0, "conduction_spin_splitting_coefficient_α_eV_Å": 0.06}, "structure": {"cell": {"a": 5.442, "c": 11.75}, "sites": [["Mg", "2a", 0, 0, 0], ["Al", "4d", 0, 0.5, 0.25], ["Se", "8i", 0.231, 0.231, 0.3725]], "relaxed_in": "r²SCAN+rVV10", "starting_structure": "a calculated one from the Alexandria database"}, "ground_state": {"method": "r²SCAN+rVV10", "program": "dft", "energy_above_hull_meV_per_atom": 18, "magnetic_order": "none"}, "notes_on_the_results": {"notes": ["Without the coupling, neither edge is a threefold level that lies clear of the other bands, so no split-off energy is given.", "Spins at the valence edge: the band's two branches lie within 1 meV of each other. Near Γ they have no splitting that is linear in k, or one with a coefficient under 0.05 eV Å. The fit gives about 0.028, which is too small to be resolved here.", "Spins at the conduction edge: the band's two branches lie within 1 meV of each other. Near Γ they part by 2αk, with a linear coefficient α of 0.06 eV Å across [0 0 1] and next to nothing along it. The spins turn the opposite way to k as k goes round the point, in Dresselhaus's pattern. Their component along any one axis makes up at most 50% of their squared length, with each direction of k weighted by its splitting squared. Rashba's pattern makes up 0% of the spins' squared length, with the same weights.", "The remaining notes are on the crystal's structure and ground state.", "The crystal lies 18 meV per atom above another structure of this formula, one built by analogy with a form of ZnAl₂Se₄, in space group I-4."]}, "run_times": {"this_property": ["r²SCAN single point, 2 runs (7 atoms): 6 s (75 k-points) and 10 s (245 k-points) on 4 vCPUs (AMD EPYC).", "r²SCAN single point with band energies, 2 runs (7 atoms, 75 k-points): 8 s (bands at 17 k-points) and 10 s (bands at 39 k-points) on 4 vCPUs (AMD EPYC).", "r²SCAN+SOC single point with band energies (7 atoms, 75 k-points, with a search for the band edges over many further k-points): 13 s on 16 vCPUs (AMD EPYC).", "Together these used 5.7 vCPU-minutes."]}}